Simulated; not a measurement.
{"film": "amorphous In–Ti oxide (In:Ti = 5:1)", "defect": "a proton", "series": "Protons in whole cells of amorphous oxides, from film to film", "method": "Plane-wave PAW DFT in our DFT code, at the one k-point (¼, ¼, ¼) and at the film's own fixed lattice. r²SCAN found the structures, with the middle of a smooth cutoff at 330 eV in the searches and then at 540 eV. HSE06, DD-PBE0 and HISS are single points at those structures, at 510 eV. DD-PBE0 has 1/ε∞ = 0.24 of exact exchange, by the film's calculated ε∞, and HISS is a double range-separated hybrid. An even number of electrons was relaxed without spin, and then tested for a lower magnetic state in r²SCAN, but in the hybrids' single points only where Ti has about a fifth or more of r²SCAN's highest filled level. \"HSE06, relaxed\" has each structure converged again in HSE06. The search alone was at the k-point (½, ½, ½). A site is named by the metals about its O in the perfect film. The proton was relaxed from three starts on every O, and from more on the lower ones, with no anneal of the film. The hydride was relaxed in holes throughout the cell, and again about the lowest. No search was made for single electrons on one or two Ti ions, which r²SCAN may not hold. A minimum or a hop wasn't kept if its atoms that move over 0.5 Å are 20 or more, and form a chain across the cell, and so join their own images. A glass can relax for good when it's disturbed. So at low or limiting minima the defect was undone and the film relaxed, and any gain of over 0.05 eV was added back there, and at each minimum that is nearer to that film than to the first. That test can miss a gain, so a low site may still owe some of its depth to one. It can also find a gain that a form hadn't taken, which puts that form too high. At −1, H was also searched throughout the cell as a hydroxyl beside two electrons that metals trap, mostly by drawing two metals together as the O between them made way, or by making room for a lone pair on any Sn, Sb or Ge. That search was at (¼, ¼, ¼), and passed over any form whose undoing left the glass itself lower. Each such form has its own correction for images. It had no hops, so how fast it arises is unknown. The table's energies are r²SCAN single points at 540 eV on the search's structures. An O's lowest minimum may also be one that the search for hops came upon, and the low sites were searched hardest. The cell's lowest were relaxed again at 540 eV. A formation energy has the Fermi level at the same method's conduction edge, with the atoms at rest, counts O from ½O₂ and H from ½H₂, and has Kumagai and Oba's correction for a charge's images, as the mean over the cell's converged structures at that charge. The level is the Fermi level at which the lowest forms that were found at the two charges tie, wherever they lie in the cell. It's counted from that edge, so one in the gap is negative. Lengths, charges and harmonic wavenumbers are r²SCAN's. A metal counts as bonded to O and to H within 2.65 and 2.45 Å for In and 2.55 and 2.3 Å for Ti. A bond to O is broken or made if it passes that by 0.15 Å on both sides.", "film's_making": "The film is modelled by 6 cubic and periodic cells of 155 atoms, with no surface and no hydrogen of their own. They're fully oxidised (In at +3, Ti at +4), so no cation dopes them, and they have no carriers. A learned potential cooled each from a melt, at 30 K/ps from 1,900 to 700 K, at no pressure. Its cations began mixed at random, and cells so small can't show whether they would separate. 1 more of this film's cells was dropped for beginning to crystallise. r²SCAN relaxed the cells to zero pressure, though a cube keeps a shear stress, mostly of 1 to 2 GPa, and aged them: it put a vacancy (neutral, and +2) or a proton at each O, or a hydride beside each metal atom, relaxed, undid that and relaxed again, and kept forms that were over 0.04 eV lower with no O–O or metal–metal bond. A wider search can still find lower ones. A sputtered or ALD film isn't made so, and its structure may differ.", "known_errors": "The following tests are of the same methods in amorphous In–Ga–Zn oxides, and not in this film. In six cells of different compositions, r²SCAN's search for the proton went on with more starts at every O and about 70% more hops, which lowered the lowest site in one, by 0.06 eV. An anneal by a learned potential, of 32 ps at up to 900 K, then led to a deeper site in two, by 0.12 and 0.18 eV (9 and 15% of the long-range barrier), or in all six, by up to 0.5, if changes that span the cell count. None of those cells was of lowered density. Some of a site's depth in a hybrid may be a gain of the film's that r²SCAN lacks. The remaining tests were of defects at single sites in such films. Forms in five compositions were relaxed again in cells eight times as large, in r²SCAN at the lower cutoff and with no new search. Some bare vacancies then gave their electrons to the band, and fell by 0.4 to 1.5 eV (30% of r²SCAN's gap or more), so the small cell can hold forms that a film wouldn't. They were all three neutral ones whose filled level lay within 0.3 eV of the conduction edge, three of 13 from there to 0.7, and seven of nine at +1 within 0.6, but none of 13 deeper forms. With electrons kept at the defect, 39 levels moved by 0.05 eV (root mean square; 4% of that gap), and 81 formation energies by 0.06, but 20 others, in which more than five atoms move over 0.5 Å, by 0.18 (15%). At the same structures, 16 r²SCAN levels differed in VASP by 0.04 eV, and 40 formation energies by 0.07 (root mean squares; 3 and 5% of the gap). From each method's conduction edge, 29 levels lay on average 0.57 eV higher in r²SCAN than in the RPA with G₀W₀'s edge, and 0.40 higher in HSE06 (19 and 14% of G₀W₀'s gap). DD-PBE0's and HISS's differed from the RPA's by 2 and 5% of it (root mean squares), though their gaps are 17% wider. Those tests were made before the hydroxyl was searched at −1. With about twice the starts its energy stayed within 0.05 eV at 17 of 24 sites, fell at six, by up to 0.3 eV (about 25% of r²SCAN's gap), and rose at one, by 0.4. A site then also starts from the whole cell's other minima, which lowered about one in eight, by a median of 0.3 eV and up to 1.2. Others may be missed by as much. In cells eight times as large, 20 forms with two electrons trapped beside one H were relaxed again too. Five of the nine whose filled level lay over r²SCAN's conduction edge or within 0.3 eV of it gave them to the band, but none of 11 deeper ones. With their electrons kept, their levels moved by 0.05 eV (root mean square; 3% of r²SCAN's gap). With the hydroxyl, 13 r²SCAN levels differed in VASP by 0.02 eV (2% of the gap), and 11 lay on average 0.57 eV over the RPA's, HSE06's 0.36 over, DD-PBE0's 0.04 under and HISS's 0.06 over (19, 12, 1 and 2% of G₀W₀'s gap). The correction for images puts its whole charge at the H, which by a model of two point charges lowers its level by about 0.02 eV.", "lab_check": "Nothing that this method gives for defects in this film has been checked against measurements. Against six measured amorphous oxides with Sn or Mg, HSE06's gaps were on average 31% too narrow, and HISS's and DD-PBE0's 12 and 15% off (root mean squares). What follows is of the same method in oxides of In, Ga and Zn alone. We found no measured thermodynamic level or formation energy of this defect in an amorphous film, so those and their trends with composition are unchecked. r²SCAN and HSE06 make H a shallow donor in crystalline ZnO, In₂O₃ and β-Ga₂O₃, as H or muonium is observed to be, while DD-PBE0 and HISS put its (+1/−1) level 0.3 eV under β-Ga₂O₃'s conduction edge. In dense amorphous InGaZnO₄ each method makes the lowest H⁺ stabler than the lowest H⁻ up to the conduction edge, in all eight cells, and in HSE06 no neutral atom was stable at any of 58 sites, as measured carriers and muons imply. A hydroxyl beside two trapped electrons, which was searched after that check, is stabler than the cell's lowest H⁺ at the edge in one of them in DD-PBE0 and HISS, and in none in r²SCAN or HSE06. With no bar set, H⁻'s filled level there (at the 50 or so sites where it stood out from the valence band) was on average 27% shallower in HSE06 than a measured state that grows with H but may be OH's, and 3 to 6% deeper in HISS and DD-PBE0. Five of hydrogen's harmonic wavenumbers in crystalline ZnO and In₂O₃ were 5.3% from measured ones in r²SCAN (root mean square, with the stretches' anharmonicity taken out), which just misses our bar of 5%. HSE06's gap of amorphous InGaZnO₄ is 21% under measured ones, and DD-PBE0's and HISS's are 8 to 9% over.", "cell": {"name": "cell 3", "atoms": "In50 Ti10 O95", "side_Å": 12.55, "film's_density_g/cm³": 6.37, "defects_per_cm³": "5e+20"}, "table_in_r²SCAN": {"columns": "the O and its metals; and at its lowest minimum, H's distances to that O and to the next in Å, the furthest move of an atom of the film in Å, and the energy. Energies are in eV, over the table's lowest.", "rows": ["60 In3 0.977 2.11 0.2 0.27", "61 In2Ti 0.974 2.15 0.5 0.93", "62 In3Ti 0.999 1.61 0.4 1.13", "63 In4 1.038 1.52 0.9 1.46", "64 In4 1.003 1.68 0.6 1.10", "65 In3 1.031 1.54 0.6 0.28", "66 In2Ti 0.989 1.92 0.5 0.87", "67 In4 1.011 1.64 0.5 1.12", "68 In2Ti 1.004 1.66 0.7 0.83", "69 In4 0.987 1.76 0.6 0.73", "70 In2Ti 1.053 1.37 0.3 0.59", "71 In4 1.005 1.56 0.8 0.69", "72 In4 1.007 1.68 0.5 1.24", "73 In3Ti 1.054 1.46 0.3 1.07", "74 In3 0.992 1.70 0.2 0.37", "75 In2Ti 1.045 1.49 0.3 0.55", "77 In3 0.997 1.84 0.4 0.51", "78 In3Ti 1.012 1.59 0.5 1.50", "79 In4 0.987 1.80 0.5 0.72", "80 In4 1.006 1.71 0.6 1.10", "81 In4 1.016 1.56 1.1 0.83", "82 In3Ti 0.985 1.84 0.7 0.81", "83 In3Ti 1.013 1.59 0.3 1.12", "84 In4 0.981 2.02 0.6 1.12", "85 InTi2 0.966 2.18 0.6 0.75", "86 In4 1.068 1.40 0.7 0.85", "87 In4 0.976 2.14 1.2 1.39", "88 In3 1.064 1.45 0.3 0.60", "89 In3Ti 0.976 2.09 0.8 1.08", "90 In4 1.057 1.48 0.8 0.69", "91 In2Ti 0.999 1.75 0.5 0.81", "92 In2Ti 1.010 1.54 0.3 0.54", "94 In2Ti 0.968 2.49 0.5 0.73", "95 In4 0.998 1.71 1.2 0.75", "96 In3Ti 0.970 2.00 0.3 0.67", "97 In3 1.034 1.46 0.3 0.66", "98 In2Ti 0.988 1.81 0.5 0.69", "99 In2Ti2 0.985 1.75 0.4 0.67", "100 In3Ti 1.057 1.42 0.5 1.15", "101 In4 0.971 2.39 0.7 1.44", "102 In3 0.966 2.32 0.5 0.50", "103 In2Ti 0.974 2.19 0.2 0.69", "104 In2Ti 0.975 1.93 0.2 0.81", "105 In4 0.977 1.98 0.5 1.24", "106 In2Ti 0.974 2.10 0.5 0.84", "107 In3 0.985 2.03 0.6 0.81", "108 In2 0.986 1.93 0.3 0.33", "109 In2Ti 0.977 2.08 0.4 0.90", "110 In2Ti 1.007 1.54 0.4 0.67", "111 In3Ti 0.978 2.06 0.5 0.56", "112 In3 0.974 1.87 0.2 0.50", "113 In3 0.978 2.35 0.2 0.22", "114 In4 0.983 1.97 0.5 0.71", "115 In2Ti 1.008 1.57 0.5 0.17", "116 In3Ti 1.033 1.56 0.6 0.53", "117 In4 0.999 1.64 0.4 1.18", "118 InTi2 0.973 1.92 0.5 0.86", "119 In4 0.986 1.87 0.8 1.54", "120 In4 1.000 1.56 0.3 0.89", "121 In4 0.994 1.81 0.8 1.03", "122 In4 0.999 1.71 0.6 1.42", "123 In2Ti 0.977 1.83 0.4 0.40", "124 In4 1.009 1.65 0.9 1.28", "125 In3Ti 0.983 1.99 0.5 0.78", "126 In4 1.039 1.45 1.2 0.90", "127 In3Ti 0.986 1.88 0.7 1.08", "128 In3 1.021 1.51 0.9 0.18", "129 In4 0.987 1.84 0.6 0.42", "130 In3Ti 0.996 1.79 1.0 1.03", "131 InTi2 1.033 1.52 0.4 0.75", "132 In3Ti 1.044 1.44 0.6 1.15", "133 In3Ti 0.974 2.01 1.0 0.77", "134 Ti3 0.985 2.02 0.2 0.53", "135 In3Ti 1.001 1.51 0.4 1.00", "136 In4 0.976 1.81 0.3 0.94", "137 In2Ti 0.999 1.68 1.1 0.37", "138 In3 1.024 1.55 0.7 0.24", "139 In3Ti 0.969 2.06 1.2 1.03", "140 In2Ti 1.055 1.40 0.2 0.36", "141 In2Ti 0.979 1.98 0.8 0.00", "142 In3 0.993 1.74 1.0 0.90", "143 In2Ti 0.984 1.81 0.8 0.82", "144 In3Ti 1.054 1.46 0.6 1.01", "145 In2Ti 0.975 1.94 0.3 0.94", "146 In4 0.983 1.80 0.2 1.23", "147 In3Ti 0.963 2.34 0.4 1.06", "148 In3 1.002 1.62 0.3 0.36", "149 In3Ti 0.989 1.93 0.6 1.06", "150 In4 0.979 1.91 0.8 1.40", "151 In2Ti2 1.027 1.46 0.4 0.58", "152 In4 1.005 1.57 0.4 0.71", "153 In3Ti 1.044 1.49 0.5 1.35", "154 In4 0.986 1.96 0.5 0.76"], "mean_eV": 0.82, "standard_deviation_eV": 0.34, "mean_by_metals_eV": {"In3": "0.46 at 14 sites", "In2Ti": "0.64 at 21 sites", "InTi2": "0.79 at 3 sites", "In3Ti": "1.00 at 21 sites", "In4": "1.03 at 30 sites"}}, "O_on_which_no_minimum_was_kept": {"In3": 1, "In3Ti": 1}, "cell's_gap_eV": {"r²SCAN": 1.79, "HSE06": 2.72, "DD-PBE0": 3.33, "HISS": 3.63, "HSE06, relaxed": 2.74}, "lowest_at_charge_+1": [{"site": "O 141 (In2Ti)", "its_metals_in_the_perfect_film_(and_how_many_O_each_has)": "Ti at 1.86 Å (5 O), In at 2.06 Å (6 O), In at 2.32 Å (5 O)", "hydrogen_is": "a hydroxyl", "hydrogen": [{"nearest_O_Å": 0.979, "next_O_Å": 1.99, "between_those_O_Å": 2.95, "nearest_O's_metals": "Ti at 1.98 Å (5 O), In at 2.07 Å (5 O)", "Bader_charge_e": 0.63}], "H's_wavenumbers_cm⁻¹": [3472, 988, 766], "film's_change": {"furthest_move": "In by 0.83 Å", "move_over_0.5_Å": "1 In and 3 O", "bonds_broken": "2 In–O and 1 Ti–O", "bonds_made": "2 In–O"}, "atoms_within_3.5_Å_xyz": "H 0.00 0.00 0.00; O 0.49 -0.28 0.80; O -1.29 0.43 -1.45; O 0.10 2.26 0.89; In -0.70 -1.60 1.88; Ti 0.89 1.07 2.19; O 0.32 -2.42 -0.92; O -2.39 -0.67 0.99; O 0.45 2.53 -1.82; In -0.06 0.65 -3.12; O 3.11 -0.58 -0.43; In -2.89 -0.86 -1.09; O 0.18 -0.29 3.39", "formation_energy_eV": {"r²SCAN": -1.09, "HSE06": -1.05, "DD-PBE0": -0.76, "HISS": -0.76, "HSE06, relaxed": -1.03}}, {"site": "O 141 (In2Ti)", "its_metals_in_the_perfect_film_(and_how_many_O_each_has)": "Ti at 1.86 Å (5 O), In at 2.06 Å (6 O), In at 2.32 Å (5 O)", "hydrogen_is": "a hydroxyl", "hydrogen": [{"nearest_O_Å": 0.982, "next_O_Å": 1.94, "between_those_O_Å": 2.91, "nearest_O's_metals": "Ti at 1.97 Å (5 O), In at 2.07 Å (5 O)", "Bader_charge_e": 0.63}], "H's_wavenumbers_cm⁻¹": [3399, 1006, 822], "film's_change": {"furthest_move": "In by 0.68 Å", "move_over_0.5_Å": "1 In and 1 O", "bonds_broken": "1 In–O"}, "atoms_within_3.5_Å_xyz": "H 0.00 0.00 0.00; O 0.52 -0.29 0.78; O -1.24 0.32 -1.45; O 0.12 2.21 0.89; In -0.59 -1.72 1.79; Ti 0.88 1.00 2.22; O -2.32 -0.79 0.97; O 0.29 -2.56 -0.72; O 0.57 2.40 -1.83; In -0.03 0.59 -3.14; O 3.12 -0.59 -0.37; In -2.85 -0.96 -1.10; O 0.26 -0.41 3.39; Ti 1.32 3.17 -0.20; In -2.02 2.27 -1.63", "formation_energy_eV": {"r²SCAN": -1.07, "HSE06": -1.0, "DD-PBE0": -0.71, "HISS": -0.69, "HSE06, relaxed": -1.0}}], "lowest_H⁻_at_charge_−1,_from_168_starts": [{"hydrogen_is": "H on metal", "hydrogen": [{"nearest_O_Å": 2.604, "its_metals": "In at 1.84 Å (5 O), In at 1.88 Å (5 O)", "Bader_charge_e": -0.45}], "H's_wavenumbers_cm⁻¹": [1780, 710, 505], "film's_change": {"furthest_move": "O by 0.40 Å", "bonds_broken": "1 Ti–O"}, "atoms_within_3.5_Å_xyz": "H 0.00 0.00 0.00; In -1.05 0.92 -1.20; In 0.85 -1.32 1.03; O 2.09 -1.35 -0.77; O 0.53 0.63 -2.53; O -2.55 0.84 0.28; O -1.02 -2.26 1.29; O -0.03 -0.18 2.79; O 2.44 -0.09 1.51; O -0.61 2.89 -0.01; O -0.74 -2.43 -1.64; In 1.01 -1.38 -2.51; In 3.03 1.46 0.32; O -2.34 -0.25 -2.44", "formation_energy_eV": {"r²SCAN": 0.8, "HSE06": 0.78, "DD-PBE0": 0.49, "HISS": 0.44, "HSE06, relaxed": 0.75}}, {"hydrogen_is": "H on metal", "hydrogen": [{"nearest_O_Å": 2.6, "its_metals": "In at 1.85 Å (5 O), In at 1.87 Å (5 O)", "Bader_charge_e": -0.46}], "H's_wavenumbers_cm⁻¹": [1796, 712, 491], "film's_change": {"furthest_move": "O by 0.31 Å"}, "atoms_within_3.5_Å_xyz": "H 0.00 0.00 0.00; In -1.02 0.99 -1.17; In 0.87 -1.27 1.06; O 2.12 -1.32 -0.73; O 0.57 0.69 -2.48; O -2.52 0.89 0.29; O -1.00 -2.20 1.33; O -0.04 -0.09 2.81; O 2.42 0.00 1.55; O -0.51 2.91 0.00; O -0.72 -2.39 -1.62; In 1.02 -1.32 -2.46; O -2.30 -0.19 -2.43; In 3.05 1.54 0.35", "formation_energy_eV": {"r²SCAN": 0.81, "HSE06": 0.8, "DD-PBE0": 0.51, "HISS": 0.47, "HSE06, relaxed": 0.77}}], "level_(+1/−1)_with_H⁻_alone_at_−1,_from_the_conduction_edge_eV": {"r²SCAN": 0.95, "HSE06": 0.91, "DD-PBE0": 0.62, "HISS": 0.6, "HSE06, relaxed": 0.89}, "methods_agree_on_its_sign": true, "lowest_hydroxyls_beside_two_trapped_electrons_at_charge_−1,_from_261_starts": [{"hydrogen_is": "a hydroxyl", "hydrogen": [{"nearest_O_Å": 1.015, "next_O_Å": 1.53, "between_those_O_Å": 2.54, "nearest_O's_metals": "Ti at 1.93 Å (6 O), In at 2.17 Å (3 O)", "Bader_charge_e": 0.64}], "trapped_electrons": {"of_the_highest_filled_level": "In with 3 O has 26% (and gains 0.75 e), In with 5 O has 12% (and gains 0.32 e)", "closest_of_those_metals": "In–In at 2.75 Å, against 4.12 in the perfect film"}, "H's_wavenumbers_cm⁻¹": [2692, 1180, 928], "film's_change": {"furthest_move": "In by 1.46 Å", "move_over_0.5_Å": "1 In and 3 O", "bonds_broken": "2 In–O and 1 Ti–O", "bonds_made": "1 In–O"}, "atoms_within_3.5_Å_xyz": "H 0.00 0.00 0.00; O -0.79 0.40 -0.50; O 1.14 -0.62 0.81; In -0.16 2.45 -0.82; Ti -1.76 -0.64 -1.80; In 0.62 -2.68 -0.10; O 0.18 -1.93 -2.03; Ti 0.75 -0.68 2.64; O -1.87 -2.10 -0.38; O -0.64 2.63 1.22; O -1.19 -0.33 2.78; O 1.85 2.50 -0.22; O -0.15 -2.62 1.86; In -2.02 1.50 2.22; O 1.18 1.05 3.08; O -1.00 0.29 -3.32; In 3.32 -0.94 0.51", "formation_energy_eV": {"r²SCAN": 0.11, "HSE06": -0.06, "DD-PBE0": -0.35, "HISS": -0.28, "HSE06, relaxed": -0.08}}, {"hydrogen_is": "a hydroxyl", "hydrogen": [{"nearest_O_Å": 1.008, "next_O_Å": 1.61, "between_those_O_Å": 2.6, "nearest_O's_metals": "In at 2.11 Å (5 O), In at 2.24 Å (4 O), In at 2.34 Å (6 O)", "Bader_charge_e": 0.62}], "trapped_electrons": {"of_the_highest_filled_level": "In with 4 O has 20% (and gains 0.58 e), In with 4 O has 19% (and gains 0.53 e)", "closest_of_those_metals": "In–In at 2.78 Å, against 3.62 in the perfect film"}, "H's_wavenumbers_cm⁻¹": [2847, 1213, 1018], "film's_change": {"furthest_move": "O by 1.69 Å", "move_over_0.5_Å": "1 O and 1 In", "bonds_broken": "2 In–O and 1 Ti–O", "bonds_made": "1 In–O"}, "atoms_within_3.5_Å_xyz": "H 0.00 0.00 0.00; O -0.23 -0.14 0.97; O 0.10 0.39 -1.56; In -1.22 1.95 -0.95; O 1.99 -1.50 -0.30; In 1.20 -1.52 1.70; In -2.15 -1.29 0.82; O -2.64 0.64 0.05; In 2.21 0.13 -1.76; O -1.13 -2.72 -0.44; In -0.12 1.52 2.62; O 2.57 1.70 -0.07; O -0.75 2.86 1.03; O 1.85 0.25 2.56; In -0.93 -0.32 -3.29; In 1.07 -2.90 -1.58", "formation_energy_eV": {"r²SCAN": 0.25, "HSE06": 0.04, "DD-PBE0": -0.25, "HISS": -0.21, "HSE06, relaxed": 0.01}}, {"hydrogen_is": "a hydroxyl", "hydrogen": [{"nearest_O_Å": 1.053, "next_O_Å": 1.38, "between_those_O_Å": 2.43, "nearest_O's_metals": "In at 2.08 Å (5 O), In at 2.25 Å (6 O), In at 2.27 Å (4 O)", "Bader_charge_e": 0.63}], "trapped_electrons": {"of_the_highest_filled_level": "In with 4 O has 19% (and gains 0.60 e), In with 4 O has 17% (and gains 0.51 e)", "closest_of_those_metals": "In–In at 2.73 Å, against 3.53 in the perfect film"}, "H's_wavenumbers_cm⁻¹": [2067, 1335, 1136], "film's_change": {"furthest_move": "O by 1.83 Å", "move_over_0.5_Å": "2 O and 1 In", "bonds_broken": "4 In–O and 1 Ti–O", "bonds_made": "4 In–O"}, "atoms_within_3.5_Å_xyz": "H 0.00 0.00 0.00; O 0.60 0.77 0.40; O -0.71 -1.07 -0.49; Ti -1.51 -1.69 1.05; In 0.98 0.21 2.36; In 2.22 0.77 -1.19; In -0.58 2.60 -0.20; O -0.95 -0.64 2.48; O -1.88 1.44 -1.39; In -1.79 -0.44 -2.20; O 1.00 2.41 -1.55; O 0.86 -3.01 0.68; O 2.40 -1.27 -2.01; O -3.16 -0.88 1.05; O -2.05 2.46 1.33", "formation_energy_eV": {"r²SCAN": 0.29, "HSE06": 0.03, "DD-PBE0": -0.25, "HISS": -0.21, "HSE06, relaxed": 0.01}, "notes": ["The film doesn't go back once this form is undone, but in r²SCAN stays 0.70 eV over where it began, which could hide a gain of its own."]}], "that_level_with_the_lower_of_H⁻_and_a_hydroxyl_beside_two_trapped_electrons_eV": {"r²SCAN": 0.6, "HSE06": 0.49, "DD-PBE0": 0.2, "HISS": 0.24, "HSE06, relaxed": 0.47}, "methods_agree_on_that_one's_sign": true, "notes": ["The defect was undone at 74 minima of charge +1, and the film gained under 0.05 eV at each."], "run_times": ["rough r²SCAN relaxations of a search, in our DFT code, 147 runs (155 to 156 atoms): 106 to 2,901 s each on 4 vCPUs (AMD EPYC, Intel Xeon).", "r²SCAN single points at the search's sites, with the search for lower states, in our DFT code, 4 runs (156 atoms): 117 to 171 s each on one H100.", "r²SCAN relaxation and single point, in our DFT code, 16 runs (155 to 156 atoms): 252 to 723 s each on 8 vCPUs (AMD EPYC, Intel Xeon).", "single points in HSE06, DD-PBE0, HISS, with the search for lower states, in our DFT code, 25 runs (155 to 156 atoms): 41 to 95 s each on one H100.", "HSE06 relaxation and single point, in our DFT code, 13 runs (155 to 156 atoms): 21 to 52 s each on one H100.", "single points in r²SCAN, HSE06, DD-PBE0, HISS, with the search for lower states, in our DFT code (155 atoms): 117 s on one H100.", "single points in HSE06, with the search for lower states, in our DFT code (155 atoms): 35 s on one H100.", "the whole cell's rough r²SCAN force constants, by finite differences, in our DFT code, 19 runs (156 atoms): 115 to 205 s each on one H100.", "r²SCAN saddle search and single point, in our DFT code, 12 runs (156 atoms): 260 to 610 s each on 8 vCPUs (AMD EPYC, Intel Xeon).", "HSE06 saddle search and single point, in our DFT code, 12 runs (156 atoms): 30 to 58 s each on one H100.", "the molecule H₂ in each method, in our DFT code (2 atoms): 312 s on 8 vCPUs (Intel Xeon).", "r²SCAN force constants by finite differences, in our DFT code, 12 runs (156 atoms): 137 to 731 s each on 8 vCPUs (AMD EPYC, Intel Xeon)."]}